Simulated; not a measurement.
{"formula": "Sc4Au3Ge", "space_group": "R-3m", "property": "plasma frequency and Fermi velocity", "method": {"name": "r²SCAN", "program": "The DFT code and BoltzTraP2 26.3.1", "known_error": "In our tests on 28 metals, its plasma frequencies missed the measured ones by 13% in the median and were mostly too high, most of all in the magnets Fe and FeSn, at 1.7 and 2.6 times the measured."}, "notes": ["BoltzTraP2 interpolated the bands from 1030 irreducible k-points. The sums over the Fermi surface are at 300 K, without spin–orbit coupling. The plasma frequency is Drude's, unscreened. All electrons are taken to have one mean free path λ, which isn't calculated. Correlations that make electrons heavier are left out."], "values": {"plasma_frequency_eV": 3.56, "rms_fermi_velocity_1e5_m_per_s": 4.19, "resistivity_times_mean_free_path_1e-16_ohm_m2": 18.7, "lowest_plasma_frequency_eV": 3.54, "highest_plasma_frequency_eV": 3.58, "resistivity_times_mean_free_path_along_best_axis_1e-16_ohm_m2": 18.5, "resistivity_times_mean_free_path_along_worst_axis_1e-16_ohm_m2": 18.8}, "structure": {"cell": {"a": 4.752, "c": 23.733}, "sites": [["Sc", "6c", 0, 0, 0.1261], ["Sc", "6c", 0, 0, 0.3773], ["Au", "3a", 0, 0, 0], ["Au", "6c", 0, 0, 0.2595], ["Ge", "3b", 0, 0, 0.5]], "relaxed_in": "r²SCAN", "starting_structure": "a calculated one from the Alexandria database"}, "ground_state": {"method": "r²SCAN", "program": "dft", "energy_above_hull_meV_per_atom": 57, "magnetic_order": "none"}, "notes_on_the_results": {"notes": ["The plasma frequency is 3.54 eV in the ab plane and 3.58 along c, with a root mean square of 3.56. On their own k-mesh, these sums have 0.53 states per eV and atom at the Fermi level.", "The resistivity times λ is 18.8 × 10⁻¹⁶ Ω m² in the ab plane and 18.5 along c, with a harmonic mean of 18.7."]}, "run_times": {"this_property": ["r²SCAN single point with band energies, 2 runs (8 atoms, 256 k-points): 16 s (bands at 58 k-points) and 23 s (bands at 144 k-points) on 4 vCPUs (AMD EPYC).", "r²SCAN single point with band energies, 5 runs (8 atoms, 256 k-points): from 11 s (bands at 396 k-points) to 19 s (bands at 1,030 k-points) on 16 vCPUs (AMD EPYC), summing to 66 s.", "BoltzTraP2, band interpolation and Boltzmann transport, 4 runs (8 atoms): from 4 s (5 bands, 58 irreducible k-points) to 9 s (6 bands, 1,030 irreducible k-points) on 4 vCPUs (Intel Xeon), summing to 26 s.", "Together these used 22 vCPU-minutes."]}}